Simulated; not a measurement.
{"formula": "Cu3Ga3SiSe8", "space_group": "P-4", "property": "spin–orbit splittings at the band edges", "method": {"name": "r²SCAN with spin–orbit coupling", "program": "dft", "known_error": "In our tests on 11 semiconductors with no atom heavier than tellurium, r²SCAN's split-off energies were typically 5% under the measured ones (in Carrier and Wei, arXiv:cond-mat/0403409), while its gaps are usually too narrow, and its spin splittings have had only one test against measurement (Sakano et al., arXiv:1205.3005)."}, "notes": ["The bands, and so the gap, were made self-consistent with spin–orbit coupling, with no atom moved.", "The remaining notes are on the crystal's structure and ground state.", "r²SCAN puts Cu's and Ag's filled d levels too high, so such a compound's gap is typically 0.6 to 1.1 eV too narrow, and can close."], "values": {"r²SCAN_gap_without_the_coupling_eV": 1.21, "r²SCAN_gap_with_the_coupling_eV": 1.17, "valence_top_at": "Γ", "conduction_bottom_at": "Γ", "valence_split_off_energy_eV": 0.13, "valence_spin_splitting_meV": 0, "valence_spin_splitting_coefficient_α_eV_Å": 0.1, "conduction_spin_splitting_meV": 0, "conduction_spin_splitting_coefficient_α_eV_Å": "under 0.05"}, "structure": {"cell": {"a": 5.612, "c": 10.688}, "sites": [["Cu", "1a", 0, 0, 0], ["Cu", "2g", 0, 0.5, 0.2611], ["Ga", "1c", 0.5, 0.5, 0], ["Ga", "2g", 0, 0.5, 0.7418], ["Si", "1b", 0, 0, 0.5], ["Se", "4h", 0.2479, 0.2488, 0.3895], ["Se", "4h", 0.247, 0.7483, 0.1297]], "relaxed_in": "r²SCAN", "starting_structure": "a calculated one from the Materials Project"}, "ground_state": {"method": "r²SCAN", "program": "dft", "energy_above_hull_meV_per_atom": 6, "magnetic_order": "none"}, "notes_on_the_results": {"notes": ["Without the coupling, the valence edge at Γ has three levels within 24 meV. With it, the second pair of levels there lies 16 meV lower than the first, and the third 142 meV lower. That fits one threefold level which the crystal field has split, with a split-off energy of 133 meV, though the levels' orbitals weren't examined.", "Without the coupling, the conduction edge isn't a threefold level that lies clear of the other bands, so it gets no split-off energy.", "Spins at the valence edge: the band's two branches lie within 1 meV of each other. Near Γ they part by 2αk, with a linear coefficient α of 0.10 eV Å across [0 0 1] and next to nothing along it. The spins turn the opposite way to k as k goes round the point, in Dresselhaus's pattern. Their component along any one axis makes up at most 50% of their squared length, with each direction of k weighted by its splitting squared. Rashba's pattern makes up 0% of the spins' squared length, with the same weights.", "Spins at the conduction edge: the band's two branches lie within 1 meV of each other. Near Γ they have no splitting that is linear in k, or one with a coefficient under 0.05 eV Å. The fit gives about 0.029, which is too small to be resolved here."]}, "run_times": {"this_property": ["r²SCAN+SOC single point with band energies (15 atoms, 36 k-points, with a search for the band edges over many further k-points): 78 s on 16 vCPUs (AMD EPYC)."]}}